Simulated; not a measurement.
{"formula": "Ba2ScO3F", "space_group": "I4mm", "property": "relaxed structure and formation energy", "method": {"name": "r²SCAN", "program": "dft", "known_error": "On oxides and halides in our tests, it missed measured formation enthalpies by 0.07 eV per atom and volumes by 1% on average. Its competing phases and elements may have used any of our builds. Put on one zero, their energies agreed within 0.13 meV per atom in nine of ten, but about one magnetic run in fifty ended in another state."}, "notes": ["A learned potential took the relaxation's first steps, and DFT finished it. No distortion of lower symmetry was looked for, except any that an order of spins or orbitals brings, so the crystal may be unstable against one.", "The hull is built from a list of measured and predicted phases of these elements, in the same method. Most of those were relaxed by a learned potential and then loosely by DFT, which in a few left the potential's cell as it was.", "In our tests the cohesive energies of 22 transition metals missed by 0.4 eV per atom on average, and a compound carries its elements' errors in proportion.", "A label such as Ba1 counts that element's sites, in the structure's order.", "The formation energy is relative to bcc Ba, hcp Sc (ferromagnetic in r²SCAN, unlike the real metal; the moments lower that metal by about 40 meV per Sc atom), O₂ molecules and F₂ molecules.", "The relaxed crystal is itself among the listed phases, one from the Materials Project.", "The gap in r²SCAN is typically 20 to 30% too narrow, by our tests."], "values": {"formation_energy_eV_per_atom": -3.545, "energy_above_hull_meV_per_atom": 0, "cohesive_energy_eV_per_atom": 6.05, "band_gap_eV": 4.01, "gap_is_direct": false, "least_direct_gap_eV": 4.19, "density_g_per_cm3": 5.52, "volume_Å3_per_atom": 16.62, "magnetic_order": "none", "dimensions_of_bonding": 3, "is_polar": true, "nearest_neighbours_Å": {"Sc–O": 2.02, "Sc–F": 2.4, "Ba–F": 2.66, "Ba–O": 2.72}, "neighbours": {"Ba1": "1 F at 2.66 Å and 8 O (4 at 2.85 and 4 at 2.95 Å)", "Ba2": "5 O at 2.72 Å and 4 F at 2.96 Å", "Sc": "5 O (1 at 2.02 and 4 at 2.09 Å) and 1 F at 2.40 Å [ScO₅F octahedron, uneven bonds, angles 83 to 97°]", "O1": "1 Sc at 2.02 Å and 5 Ba (1 at 2.72 and 4 at 2.95 Å)", "O2": "2 Sc at 2.09 Å (166° apart) and 4 Ba (2 at 2.72 and 2 at 2.85 Å)", "F": "1 Sc at 2.40 Å and 5 Ba (1 at 2.66 and 4 at 2.96 Å)"}, "shortest_distances_of_other_pairs_Å": {"Ba–Sc": 3.39, "Ba–Ba": 3.72}, "lowest_mixture_of_other_formulas": [{"formula": "Ba3Sc2O5F2", "space_group": "I4/mmm", "share_of_atoms": 0.857, "formation_energy_eV_per_atom": -3.659, "structure_is_from": "Alexandria"}, {"formula": "BaO", "space_group": "Fm-3m", "share_of_atoms": 0.143, "formation_energy_eV_per_atom": -2.759, "structure_is_from": "the Materials Project"}], "energy_above_that_mixture_meV_per_atom": -15}, "structure": {"cell": {"a": 4.148, "c": 13.523}, "sites": [["Ba", "2a", 0, 0, 0], ["Ba", "2a", 0, 0, 0.275], ["Sc", "2a", 0, 0, 0.6258], ["O", "2a", 0, 0, 0.4764], ["O", "4b", 0, 0.5, 0.1447], ["F", "2a", 0, 0, 0.8036]], "relaxed_in": "r²SCAN", "before_relaxation": {"source": "a calculated one from the Materials Project", "space_group": "I4mm", "cell": {"a": 4.162, "c": 13.611}, "sites": [["Ba", "2a", 0, 0, 0], ["Ba", "2a", 0, 0, 0.2753], ["Sc", "2a", 0, 0, 0.6261], ["O", "2a", 0, 0, 0.4768], ["O", "4b", 0, 0.5, 0.1446], ["F", "2a", 0, 0, 0.8032]]}}, "notes_on_the_results": {"notes": ["Through its 8 O and 1 F, Ba1 shares faces with 5 Ba and 4 Sc, edges with 4 Ba, and corners with 8 Ba and 1 Sc. Through its 5 O and 4 F, Ba2 shares faces with 5 Ba and 4 Sc, edges with 4 Ba, and corners with 8 Ba and 1 Sc. Through its 5 O and 1 F, Sc shares faces with 8 Ba, and corners with 2 Ba and 4 Sc (Sc–O–Sc 166°).", "Another structure of this formula, one from OQMD in space group P4/nmm, lies 4 meV per atom below the crystal, which counts as a tie, and has nearly the same volume.", "No moments survive from a start with parallel spins.", "The band gap is indirect, from the zone-boundary point k = (0.5, 0.5, 0.5) to the zone-boundary point k = (0, 0, 1). The least direct gap lies at the zone-boundary point k = (0, 0, 1). Here k is in the reciprocal axes of the conventional cell."]}, "run_times": {"relaxation_and_ground_state": ["r²SCAN single point, 2 runs (7 atoms): 10 s (72 k-points, spin-polarised) and 12 s (400 k-points) on 4 vCPUs (AMD EPYC).", "r²SCAN relaxation (7 atoms, 72 k-points, 5 steps): 11 s on 4 vCPUs (AMD EPYC).", "r²SCAN single point with band energies, 2 runs (7 atoms, 72 k-points): 6 s (bands at 7 k-points) and 13 s (bands at 60 k-points) on 4 vCPUs (AMD EPYC).", "Together these used 3.5 vCPU-minutes."]}}